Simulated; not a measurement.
{"formula": "Mn3Cr(PO4)6", "space_group": "R3", "property": "band gap", "method": {"name": "HSE06, without phonons or spin–orbit coupling", "program": "dft", "known_error": "In our tests on 44 magnetic insulators of 3d metals, HSE06 missed the measured gap, mostly an edge of absorption, by 0.7 eV on average, and was usually too wide."}, "notes": ["HSE06's band edges were sought on its k-mesh, at points where the ground state's bands lie at or near their edges, and where its own levels pointed to a narrower gap. So a place that symmetry doesn't fix is usually taken from those bands, and is only rough.", "HSE06 can hold up moments and open a false gap in a compound that is really a metal, as many with one d electron or a mixed valence are.", "Coordinates of k are in the reciprocal axes of the conventional cell.", "The remaining notes are on the crystal's structure and ground state.", "r²SCAN+U can choose the wrong magnetic order, or give one to a crystal that really has none."], "caution": "The crystal's structure or ground state is in some doubt; see the notes after the results.", "structure": {"cell": {"a": 8.093, "c": 21.355}, "sites": [["Mn", "3a", 0, 0, 0], ["Mn", "3a", 0, 0, 0.2152], ["Mn", "3a", 0, 0, 0.5082], ["Cr", "3a", 0, 0, 0.7213], ["P", "9b", 0.0004, 0.7216, 0.1116], ["P", "9b", 0.002, 0.2859, 0.6091], ["O", "9b", -0.0001, 0.8089, 0.0488], ["O", "9b", 0.0313, 0.1983, 0.9484], ["O", "9b", 0.0857, 0.2179, 0.5573], ["O", "9b", 0.0927, 0.2234, 0.265], ["O", "9b", 0.1474, 0.4818, 0.3381], ["O", "9b", 0.1621, 0.6839, 0.4371], ["O", "9b", 0.1983, 0.7519, 0.1234], ["O", "9b", 0.202, 0.7528, 0.8309]], "relaxed_in": "r²SCAN+U (U = 1.7 eV on Mn and 1 eV on Cr)", "starting_structure": "a calculated one from the Alexandria database"}, "values": {"band_gap_eV": 1.05, "gap_type": "direct", "valence_top_at": "near k = (0.55, −0.35, 0.52)", "conduction_bottom_at": "near k = (0.55, −0.35, 0.52)", "least_direct_gap_eV": 1.05, "sizes_of_the_largest_moments_within_atomic_spheres_μB": {"Mn": 2.61, "Cr": 0.62}}, "ground_state": {"method": "r²SCAN+U", "program": "dft", "energy_above_hull_meV_per_atom": 69, "band_gap_eV": 0.41, "magnetic_order": "ferromagnetic", "kind_of_order_is_decided_in_this_method": false}, "notes_on_the_results": {"notes": ["Both edges belong to the majority spin.", "The conduction bands are as low at the zone-boundary point k = (0, 0.5, 1), to within 0.01 eV.", "The remaining notes are on the crystal's structure and ground state.", "The magnetic order is undecided, since the lowest states are too close to rank with confidence."]}, "run_times": {"this_property": ["HSE06 single point with band energies (34 atoms, 25 k-points, bands at 6 k-points, spin-polarised): 3.9 min on 16 vCPUs (Intel Xeon)."]}}